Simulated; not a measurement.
{"formula": "LaTiSi3", "space_group": "P6_3/mmc", "property": "optical response and colour of a metal", "method": {"name": "r²SCAN", "program": "dft", "known_error": "In our tests on 21 metals, its reflectance near 633 nm missed the measured one by 4 percentage points in the median, but by 19 to 28 in copper, TiN and AuAl₂, and in an earlier test by 38 in VN."}, "notes": ["The spectrum is that of independent particles, without local fields or spin–orbit coupling. The free electrons' damping isn't calculated, but taken as 0.1 eV. The transitions between bands are smeared by 0.1 eV, and their lifetimes, which would smooth peaks and dips, are left out.", "A reflectance is a flat surface's at normal incidence, and the colour is that of its mirror reflection in daylight. They and ε are means over polarisations. The film is free-standing and has that mean ε, and the sunlight is AM1.5G. The sphere is far smaller than the wavelength, and a value for a range is a mean over photon energy. The dip is the lowest clear local minimum from 390 to 750 nm, and its place is only rough.", "r²SCAN misplaces the f levels of La, so the transitions from or to them are unreliable.", "The lowest plasmon is taken as the first energy at which ε₁ rises through zero with an ε₂ under 2, or under 5 if that zero is sharp. The strongest peak of energy loss can lie far higher. Over 8 eV ε₁ often grazes zero, so the plasmon can be many eV wide, and another zero could have counted. Its energy hasn't been tested against measurement."], "values": {"unscreened_plasma_energy_of_free_electrons_eV": 2.98, "polarisation_of_plasmon_and_onset": "none, as they are those of the mean ε", "lowest_plasmon_eV": 15.52, "interband_onset_eV": null, "reflectance_percent": {"450 nm": 54, "550 nm": 45, "633 nm": 46, "650 nm": 47}, "permittivity_at_633_nm": {"ε1": 7.6, "ε2": 17}, "dip_in_reflectance": {"wavelength_nm": 550, "reflectance_percent": 45}, "interband_ε2": {"0.5 eV": 33, "0.75 eV": 26, "1 eV": 39, "1.25 eV": 25, "1.5 eV": 19, "2 eV": 17, "3 eV": 18, "5 eV": 11}, "colour_CIELAB": {"L*": 74, "a*": 2, "b*": -7, "C*": 8}, "sunlight_absorbed_by_an_opaque_piece_percent": 48, "daylight_through_a_10_nm_film_percent": 24, "width_of_hyperbolic_range_eV": 0.0, "absorption_of_a_small_sphere_in_water_um2_per_um3": {"400 to 700 nm": 11, "700 to 1350 nm": 5.0}, "mean_interband_ε2_from_800_to_2500_nm": 28}, "structure": {"cell": {"a": 6.155, "c": 5.888}, "sites": [["La", "2c", "1/3", "2/3", 0.25], ["Ti", "2a", 0, 0, 0], ["Si", "6h", 0.7979, 0.5958, 0.25]], "relaxed_in": "r²SCAN", "starting_structure": "a calculated one from the Alexandria database"}, "ground_state": {"method": "r²SCAN", "program": "dft", "energy_above_hull_meV_per_atom": 25, "magnetic_order": "none"}, "notes_on_the_results": {"notes": ["The mean ε₁ first rises through zero at 0.50 eV, but with an ε₂ of 40 that is too damped to count as a plasmon. The lowest zero that is sharp, or has little loss, is the plasmon at 15.52 eV.", "Up to 8 eV, the mean ε₂ of the transitions between bands has local peaks of 35 at 0.5 eV, 39 at 1.0 eV and 24 at 2.6 eV. It is already over 1 at 0.3 eV, the lowest energy that is looked at, so no onset is given. A clear window, in which it stays under 1 just above the plasmon, is looked for only where the plasmon lies under 5 eV.", "At 633 nm, depending on the polarisation, it reflects 45% across c and 48% along c, a contrast of 3 points.", "The absorption of a small sphere of it in water has no strong, clear peak between 0.5 and 5 eV, but rises to 47 μm² per μm³ by 5 eV. The sphere's plasmon needs ε₁ near −3.5 and a small ε₂.", "From 3.18 eV to 3.71 eV, ε₁ is negative for one polarisation and positive for another, and that is the widest of several such stretches. But to count as hyperbolic it has to be larger in size than ε₂ in both, and no such range is 0.05 eV wide. Within that stretch it comes nearest at 3.32 eV, where ε is −2.3 + 16i across c and 1.9 + 13i along c."]}, "run_times": {"this_property": ["r²SCAN single point with independent-particle optics (10 atoms, 392 k-points, 127 bands, k·p interpolation between the k-points): 79 s on 4 vCPUs (AMD EPYC)."]}}